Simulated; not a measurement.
{"formula": "LaAl(BO3)2", "space_group": "R-3", "property": "Seebeck coefficient against doping and temperature", "of": {"carriers": "electrons"}, "method": {"name": "Boltzmann equation at a constant relaxation time, on r²SCAN's bands with spin–orbit coupling", "program": "The DFT code and BoltzTraP2 26.3.1", "known_error": "In our only tests with gaps over 1 eV in r²SCAN, on three oxides and TiCoSb, whose gaps reach 2.2 eV, it fell short of all 14 measured coefficients, typically by a third."}, "notes": ["BoltzTraP2 interpolated the bands from 221 k-points that symmetry leaves distinct, and misses further points near the edges by about 1 meV.", "Each mass is that of one parabolic band with as many electrons and the same conductivity or Seebeck coefficient.", "While one sign of carrier conducts, the coefficient depends on how the relaxation time changes with energy, and not on its length. The second set of values has scattering in proportion to the density of states, which in doped crystals missed measurements by more, nearly always falling short, and sometimes had the wrong sign.", "Doping only moves the Fermi level in the static crystal's bands, which is crude at 10²¹ per cm³. Phonon drag and polarons are left out, and whether the crystal can be so doped or so heated isn't calculated.", "The remaining notes are on the crystal's structure and ground state.", "The gap in r²SCAN is typically 20 to 30% too narrow, by our tests."], "caution": "Some of these results are doubtful; see the notes after them.", "structure": {"cell": {"a": 4.804, "c": 15.83}, "sites": [["La", "3a", 0, 0, 0], ["Al", "3b", 0, 0, 0.5], ["B", "6c", 0, 0, 0.2341], ["O", "18f", 0.0205, 0.4199, 0.9046]], "relaxed_in": "r²SCAN", "starting_structure": "a calculated one from the Alexandria database"}, "values": {"net_doping_per_cm3": [1e+18, 1e+19, 1e+20, 1e+21], "seebeck_coefficient_microvolt_per_K": {"300 K": [-732, -534, -336, -137], "600 K": [-790, -591, -393, -194], "900 K": [-831, -632, -434, -235]}, "seebeck_coefficient_with_scattering_by_density_of_states_microvolt_per_K": {"300 K": [-705, -507, -310, -115], "600 K": [-768, -570, -371, -171], "900 K": [-810, -611, -413, -213]}, "seebeck_coefficient_by_axis_microvolt_per_K": {"a": {"300 K": [-732, -534, -336, -137], "600 K": [-789, -590, -392, -192], "900 K": [-829, -630, -432, -233]}, "c": {"300 K": [-679, -481, -289, -177], "600 K": [-950, -753, -556, -375], "900 K": [-996, -799, -603, -406]}}, "conductivity_over_relaxation_time_1e18_per_ohm_m_s": {"300 K": [0.0039, 0.039, 0.39, 3.4], "600 K": [0.002, 0.02, 0.19, 1.7], "900 K": [0.001, 0.01, 0.1, 0.92]}, "conductivity_over_relaxation_time_by_axis_1e18_per_ohm_m_s": {"a": {"300 K": [0.0059, 0.059, 0.58, 5.1], "600 K": [0.0029, 0.029, 0.29, 2.5], "900 K": [0.0015, 0.015, 0.15, 1.4]}, "c": {"300 K": [3.8e-05, 0.00038, 0.0035, 0.021], "600 K": [3.1e-05, 0.00031, 0.0031, 0.031], "900 K": [3.6e-05, 0.00036, 0.0036, 0.037]}}, "fermi_level_above_the_conduction_band_bottom_eV": {"300 K": [-0.17, -0.11, -0.05, 0.02], "600 K": [-0.4, -0.28, -0.16, -0.03], "900 K": [-0.66, -0.48, -0.3, -0.12]}, "conductivity_mass_in_electron_masses": {"300 K": [7.1, 7.2, 7.2, 8.2], "600 K": [14, 14, 15, 17], "900 K": [28, 28, 28, 30]}, "seebeck_mass_in_electron_masses": {"300 K": [6.4, 6.4, 6.3, 5.4], "600 K": [5.0, 5.0, 4.9, 4.5], "900 K": [4.5, 4.5, 4.5, 4.3]}, "highest_power_factor_over_relaxation_time_1e10_W_per_m_K2_s": {"300 K": 7.2, "600 K": 6.4, "900 K": 5.1}, "doping_at_that_power_factor_per_cm3": {"300 K": 6e+20, "600 K": 9e+20, "900 K": 1e+21}, "seebeck_coefficient_at_that_power_factor_microvolt_per_K": {"300 K": -187, "600 K": -200, "900 K": -235}, "gap_of_these_bands_eV": 5.23}, "ground_state": {"method": "r²SCAN", "program": "dft", "energy_above_hull_meV_per_atom": 10, "magnetic_order": "none"}, "notes_on_the_results": {"notes": ["The electrons are so heavy that they may hop rather than move in bands, which the calculation assumes.", "The bands have a gap of 5.23 eV, against a gap of 5.24 eV without spin–orbit coupling. r²SCAN puts empty f bands too low and filled ones too high, so these results would be unreliable if the narrow f bands of La lay near a band edge, which this calculation doesn't tell.", "Within 0.3 eV of their bottom, the conduction bands have minima at the zone-boundary point k = (0, 0, 1.5) (one valley) and at a point near k = (0.24, 0.02, 0.38) (one valley, 0.23 eV higher). Here k is in the reciprocal axes of the conventional cell. Valleys with a barrier of under 15 meV between them count as one.", "The values without an axis are for grains of all orientations side by side. It can conduct under 5% as well along c as it does at best, so the coefficient there is of little use.", "The highest power factor is sought among the dopings of 10¹⁷ to 10²¹ per cm³ that give the coefficient the carriers' own sign, and leave the Fermi level within 0.5 eV of the gap. At 900 K it is still rising at one of those limits."]}, "run_times": {"this_property": ["r²SCAN+SOC single point with band energies, 2 runs (10 atoms, 98 k-points): 10 s (bands at 74 k-points) and 16 s (bands at 187 k-points) on 16 vCPUs (AMD EPYC).", "BoltzTraP2, band interpolation and Boltzmann transport (10 atoms, 15 bands, 221 irreducible k-points): 13 s on 4 vCPUs (AMD EPYC).", "BoltzTraP2, band interpolation and search for valleys (10 atoms, 15 bands, 221 irreducible k-points): 4 s on 4 vCPUs (AMD EPYC).", "Together these used 8.1 vCPU-minutes."]}}